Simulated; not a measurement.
{"series": "Ions by the loss of NMe2 from MMe(NMe2), in the gas", "what_changes": "the central atom, M", "about": "These values are gathered from the members' own records, and the series may have further members that aren't given here. A pair of members is compared in the methods that have both. The methods disagree on it if two put it in opposite orders, each by more than any stated margin, and it's otherwise too close to tell if one is within that margin. Signs are counted likewise. A percentage is null where the mean size is within the margin. Agreement between methods doesn't show that they're right.", "quantities": [{"quantity": "the threshold at 0 K of dissociative attachment, with the electron on what is lost, in eV", "methods_and_checks": ["A threshold is the least energy that an electron has to bring for the parts at rest, with no barrier or resonance calculated, and a negative one means that the step gives out energy. Single points in PySCF, in a triple-zeta basis with diffuse functions (quadruple zeta for CCSD(T)), on ωB97X-D3(BJ) structures, with a shared spin–orbit shift and, unless the value is vertical, zero-point energy. A member may never have been made. Each ion has the lowest form that any start reached. Other isomers weren't searched for, and may lie lower. Thresholds of attachment aren't checked against measurements."], "members": [{"member": "e⁻ + HfMe(NMe2) → HfMe + NMe2⁻", "ωB97M-V": 3.46, "PBE0-D3(BJ)": 3.49, "r²SCAN-D4": 3.5, "B2GP-PLYP-D3(BJ)": 3.66, "CCSD(T)": 3.59}, {"member": "e⁻ + ZnMe(NMe2) → ZnMe + NMe2⁻", "ωB97M-V": 2.48, "PBE0-D3(BJ)": 2.4, "r²SCAN-D4": 2.35, "B2GP-PLYP-D3(BJ)": 2.51, "CCSD(T)": 2.68}, {"member": "e⁻ + BMe(NMe2) → BMe + NMe2⁻", "ωB97M-V": 3.55, "PBE0-D3(BJ)": 3.93, "r²SCAN-D4": 3.93, "B2GP-PLYP-D3(BJ)": 3.75, "CCSD(T)": 3.54}, {"member": "e⁻ + AlMe(NMe2) → AlMe + NMe2⁻", "ωB97M-V": 1.75, "PBE0-D3(BJ)": 2.01, "r²SCAN-D4": 2.1, "B2GP-PLYP-D3(BJ)": 1.97, "CCSD(T)": 1.89}, {"member": "e⁻ + GaMe(NMe2) → GaMe + NMe2⁻", "ωB97M-V": 0.99, "PBE0-D3(BJ)": 1.14, "r²SCAN-D4": 1.18, "B2GP-PLYP-D3(BJ)": 1.17, "CCSD(T)": 1.11}, {"member": "e⁻ + InMe(NMe2) → InMe + NMe2⁻", "ωB97M-V": 0.56, "PBE0-D3(BJ)": 0.62, "r²SCAN-D4": 0.66, "B2GP-PLYP-D3(BJ)": 0.6, "CCSD(T)": 0.57}, {"member": "e⁻ + GeMe(NMe2) → GeMe + NMe2⁻", "ωB97M-V": 2.77, "PBE0-D3(BJ)": 2.78, "r²SCAN-D4": 2.73, "B2GP-PLYP-D3(BJ)": 2.89, "CCSD(T)": 2.88}, {"member": "e⁻ + SnMe(NMe2) → SnMe + NMe2⁻", "ωB97M-V": 2.2, "PBE0-D3(BJ)": 2.21, "r²SCAN-D4": 2.17, "B2GP-PLYP-D3(BJ)": 2.33, "CCSD(T)": 2.31}], "agreement": {"margin": 0.05, "all methods": {"on_each_member's_sign": {"agree": 8, "disagree": 0}, "on_each_pair's_order": {"agree": 27, "disagree": 0, "too_close_to_tell": 1}}, "PBE0-D3(BJ) against ωB97M-V": {"on_each_member's_sign": {"agree": 8, "disagree": 0}, "on_each_pair's_order": {"agree": 28, "disagree": 0}, "mean_difference": 0.102, "mean_absolute_difference_as_percent_of_the_mean_size": 5.5, "mean_absolute_difference_in_changes_between_members_as_percent_of_their_mean_size": 13.4}, "r²SCAN-D4 against ωB97M-V": {"on_each_member's_sign": {"agree": 8, "disagree": 0}, "on_each_pair's_order": {"agree": 28, "disagree": 0}, "mean_difference": 0.108, "mean_absolute_difference_as_percent_of_the_mean_size": 7.1, "mean_absolute_difference_in_changes_between_members_as_percent_of_their_mean_size": 17.0}, "B2GP-PLYP-D3(BJ) against ωB97M-V": {"on_each_member's_sign": {"agree": 8, "disagree": 0}, "on_each_pair's_order": {"agree": 28, "disagree": 0}, "mean_difference": 0.14, "mean_absolute_difference_as_percent_of_the_mean_size": 6.3, "mean_absolute_difference_in_changes_between_members_as_percent_of_their_mean_size": 6.6}, "CCSD(T) against ωB97M-V": {"on_each_member's_sign": {"agree": 8, "disagree": 0}, "on_each_pair's_order": {"agree": 27, "disagree": 0, "too_close_to_tell": 1}, "mean_difference": 0.101, "mean_absolute_difference_as_percent_of_the_mean_size": 4.7, "mean_absolute_difference_in_changes_between_members_as_percent_of_their_mean_size": 6.0}}}, {"quantity": "the threshold at 0 K of dissociative ionisation, in eV", "methods_and_checks": ["A threshold is the least energy that an electron has to bring for the parts at rest, with no barrier or resonance calculated, and a negative one means that the step gives out energy. Single points in PySCF, in a triple-zeta basis with diffuse functions (quadruple zeta for CCSD(T)), on ωB97X-D3(BJ) structures, with a shared spin–orbit shift and, unless the value is vertical, zero-point energy. A member may never have been made. Each ion has the lowest form that any start reached. Other isomers weren't searched for, and may lie lower. The check that follows covers only the members that are marked as within it. On 16 measured thresholds of dissociative ionisation (of halomethanes, three hydrides and three carbonyls), ωB97M-V is off by a mean of 0.25 eV (2.1%), which passes the limit of 3% that was set beforehand, as do its trends."], "members": [{"member": "e⁻ + HfMe(NMe2) → HfMe⁺ + NMe2 + 2 e⁻", "note": "In ωB97M-V, HfMe⁺ is a mixture of spins (⟨S²⟩ is 0.33, against 0.00 for a pure singlet), and no energy is corrected for that.", "ωB97M-V": 10.3, "PBE0-D3(BJ)": 10.23, "r²SCAN-D4": 10.2, "B2GP-PLYP-D3(BJ)": 10.49, "CCSD(T)": 10.57}, {"member": "e⁻ + ZnMe(NMe2) → ZnMe⁺ + NMe2 + 2 e⁻", "ωB97M-V": 10.2, "PBE0-D3(BJ)": 10.1, "r²SCAN-D4": 10.19, "B2GP-PLYP-D3(BJ)": 10.21, "CCSD(T)": 10.43}, {"member": "e⁻ + BMe(NMe2) → BMe⁺ + NMe2 + 2 e⁻", "ωB97M-V": 12.81, "PBE0-D3(BJ)": 12.86, "r²SCAN-D4": 12.69, "B2GP-PLYP-D3(BJ)": 12.83, "CCSD(T)": 12.92}, {"member": "e⁻ + AlMe(NMe2) → AlMe⁺ + NMe2 + 2 e⁻", "ωB97M-V": 9.95, "PBE0-D3(BJ)": 10.05, "r²SCAN-D4": 10.05, "B2GP-PLYP-D3(BJ)": 10.11, "CCSD(T)": 10.25}, {"member": "e⁻ + GaMe(NMe2) → GaMe⁺ + NMe2 + 2 e⁻", "ωB97M-V": 9.28, "PBE0-D3(BJ)": 9.26, "r²SCAN-D4": 9.31, "B2GP-PLYP-D3(BJ)": 9.39, "CCSD(T)": 9.5}, {"member": "e⁻ + InMe(NMe2) → InMe⁺ + NMe2 + 2 e⁻", "ωB97M-V": 8.43, "PBE0-D3(BJ)": 8.31, "r²SCAN-D4": 8.31, "B2GP-PLYP-D3(BJ)": 8.39, "CCSD(T)": 8.5}, {"member": "e⁻ + GeMe(NMe2) → GeMe⁺ + NMe2 + 2 e⁻", "ωB97M-V": 10.14, "PBE0-D3(BJ)": 10.19, "r²SCAN-D4": 10.25, "B2GP-PLYP-D3(BJ)": 10.31, "CCSD(T)": 10.4}, {"member": "e⁻ + SnMe(NMe2) → SnMe⁺ + NMe2 + 2 e⁻", "ωB97M-V": 9.39, "PBE0-D3(BJ)": 9.39, "r²SCAN-D4": 9.44, "B2GP-PLYP-D3(BJ)": 9.51, "CCSD(T)": 9.6}], "agreement": {"margin": 0.05, "all methods": {"on_each_member's_sign": {"agree": 8, "disagree": 0}, "on_each_pair's_order": {"agree": 24, "disagree": 1, "too_close_to_tell": 3}}, "PBE0-D3(BJ) against ωB97M-V": {"on_each_member's_sign": {"agree": 8, "disagree": 0}, "on_each_pair's_order": {"agree": 25, "disagree": 1, "too_close_to_tell": 2}, "mean_difference": -0.0137, "mean_absolute_difference_as_percent_of_the_mean_size": 0.6, "mean_absolute_difference_in_changes_between_members_as_percent_of_their_mean_size": 7.0}, "r²SCAN-D4 against ωB97M-V": {"on_each_member's_sign": {"agree": 8, "disagree": 0}, "on_each_pair's_order": {"agree": 25, "disagree": 1, "too_close_to_tell": 2}, "mean_difference": -0.0075, "mean_absolute_difference_as_percent_of_the_mean_size": 0.8, "mean_absolute_difference_in_changes_between_members_as_percent_of_their_mean_size": 8.3}, "B2GP-PLYP-D3(BJ) against ωB97M-V": {"on_each_member's_sign": {"agree": 8, "disagree": 0}, "on_each_pair's_order": {"agree": 27, "disagree": 1}, "mean_difference": 0.0925, "mean_absolute_difference_as_percent_of_the_mean_size": 1.0, "mean_absolute_difference_in_changes_between_members_as_percent_of_their_mean_size": 7.4}, "CCSD(T) against ωB97M-V": {"on_each_member's_sign": {"agree": 8, "disagree": 0}, "on_each_pair's_order": {"agree": 27, "disagree": 0, "too_close_to_tell": 1}, "mean_difference": 0.209, "mean_absolute_difference_as_percent_of_the_mean_size": 2.1, "mean_absolute_difference_in_changes_between_members_as_percent_of_their_mean_size": 6.7}}}, {"quantity": "the threshold at 0 K of dissociative attachment, with the electron on what remains, in eV", "methods_and_checks": ["A threshold is the least energy that an electron has to bring for the parts at rest, with no barrier or resonance calculated, and a negative one means that the step gives out energy. Single points in PySCF, in a triple-zeta basis with diffuse functions (quadruple zeta for CCSD(T)), on ωB97X-D3(BJ) structures, with a shared spin–orbit shift and, unless the value is vertical, zero-point energy. A member may never have been made. Each ion has the lowest form that any start reached. Other isomers weren't searched for, and may lie lower. Thresholds of attachment aren't checked against measurements."], "members": [{"member": "e⁻ + HfMe(NMe2) → HfMe⁻ + NMe2", "ωB97M-V": 3.95, "PBE0-D3(BJ)": 3.68, "r²SCAN-D4": 3.6, "B2GP-PLYP-D3(BJ)": 4.09, "CCSD(T)": 3.99}, {"member": "e⁻ + ZnMe(NMe2) → ZnMe⁻ + NMe2", "ωB97M-V": 2.14, "PBE0-D3(BJ)": 2.05, "r²SCAN-D4": 2.02, "B2GP-PLYP-D3(BJ)": 2.21, "CCSD(T)": 2.34}, {"member": "e⁻ + InMe(NMe2) → InMe⁻ + NMe2", "ωB97M-V": 0.92, "PBE0-D3(BJ)": 0.8, "r²SCAN-D4": 0.76, "B2GP-PLYP-D3(BJ)": 0.96, "CCSD(T)": 0.93}, {"member": "e⁻ + GeMe(NMe2) → GeMe⁻ + NMe2", "ωB97M-V": 2.53, "PBE0-D3(BJ)": 2.33, "r²SCAN-D4": 2.17, "B2GP-PLYP-D3(BJ)": 2.61, "CCSD(T)": 2.57}, {"member": "e⁻ + SnMe(NMe2) → SnMe⁻ + NMe2", "ωB97M-V": 1.85, "PBE0-D3(BJ)": 1.67, "r²SCAN-D4": 1.53, "B2GP-PLYP-D3(BJ)": 1.95, "CCSD(T)": 1.9}], "agreement": {"margin": 0.05, "all methods": {"on_each_member's_sign": {"agree": 5, "disagree": 0}, "on_each_pair's_order": {"agree": 10, "disagree": 0}}, "PBE0-D3(BJ) against ωB97M-V": {"on_each_member's_sign": {"agree": 5, "disagree": 0}, "on_each_pair's_order": {"agree": 10, "disagree": 0}, "mean_difference": -0.172, "mean_absolute_difference_as_percent_of_the_mean_size": 7.6, "mean_absolute_difference_in_changes_between_members_as_percent_of_their_mean_size": 6.5}, "r²SCAN-D4 against ωB97M-V": {"on_each_member's_sign": {"agree": 5, "disagree": 0}, "on_each_pair's_order": {"agree": 10, "disagree": 0}, "mean_difference": -0.262, "mean_absolute_difference_as_percent_of_the_mean_size": 11.5, "mean_absolute_difference_in_changes_between_members_as_percent_of_their_mean_size": 9.9}, "B2GP-PLYP-D3(BJ) against ωB97M-V": {"on_each_member's_sign": {"agree": 5, "disagree": 0}, "on_each_pair's_order": {"agree": 10, "disagree": 0}, "mean_difference": 0.086, "mean_absolute_difference_as_percent_of_the_mean_size": 3.8, "mean_absolute_difference_in_changes_between_members_as_percent_of_their_mean_size": 3.4}, "CCSD(T) against ωB97M-V": {"on_each_member's_sign": {"agree": 5, "disagree": 0}, "on_each_pair's_order": {"agree": 10, "disagree": 0}, "mean_difference": 0.068, "mean_absolute_difference_as_percent_of_the_mean_size": 3.0, "mean_absolute_difference_in_changes_between_members_as_percent_of_their_mean_size": 5.8}}}]}